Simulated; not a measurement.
{"formula": "NaEuFeH6", "space_group": "F-43m", "property": "Bader charges", "method": {"name": "r²SCAN, with Bader's analysis of the density", "program": "our DFT code", "known_error": "In our tests on over 100 crystals, our DFT code's and VASP's mean charges of an element differed by 0.01 e in the median, and by about 0.3 e at most, in perchlorates, where our DFT code's match a calculation with all the electrons."}, "notes": ["A Bader charge is not an oxidation state: in a salt it's usually smaller, and in an alloy it also counts how the atoms share the space.", "Our own script averages the atoms' charges, and gives any maximum of the density on a bond between two like atoms of a non-metal or metalloid to those atoms.", "The remaining notes are on the crystal's structure and ground state.", "r²SCAN can make the volume of a compound of divalent Eu 5% too small.", "r²SCAN puts europium's filled 4f states too high, so the real gap may be much wider than r²SCAN's.", "r²SCAN can choose the wrong magnetic order, or give one to a crystal that really has none.", "r²SCAN puts the magnetic metals Cr, Fe and Co too low in energy beside many of their compounds, so this crystal's energy above the hull may be too high."], "caution": "The crystal's structure or ground state is in some doubt; see the notes after the results.", "structure": {"cell": {"a": 7.096}, "sites": [["Na", "4a", 0, 0, 0], ["Eu", "4b", 0.5, 0.5, 0.5], ["Fe", "4c", 0.25, 0.25, 0.25], ["H", "24g", 0.0264, 0.25, 0.25]], "relaxed_in": "r²SCAN", "starting_structure": "a calculated one, made by putting other elements into a structure from the Materials Project or the Crystallography Open Database and relaxing it with the learned potential PET-OMat"}, "values": {"mean_charges_e": {"Na": 0.85, "Eu": 1.61, "Fe": 0.54, "H": -0.5}, "mean_basin_volumes_Å3": {"Na": 8.6, "Eu": 18.5, "Fe": 10.8, "H": 8.6}}, "ground_state": {"method": "r²SCAN", "program": "our DFT code", "energy_above_hull_meV_per_atom": 3, "magnetic_order": "antiferromagnetic"}, "notes_on_the_results": {"notes": ["The remaining notes are on the crystal's structure and ground state.", "In its magnetic order, a distortion strains the crystal by up to 0.2% and shifts atoms by up to 0.04 Å, which is averaged out in the structure that is given."]}, "run_times": {"this_property": ["Our DFT code, r²SCAN single point with Bader charges (18 atoms, 256 k-points, spin-polarised): 17 s on 16 vCPUs (AMD EPYC)."]}}